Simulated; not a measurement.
{"formula": "LaAgOTe", "space_group": "P4/nmm", "property": "point defect", "of": {"defect": "interstitial H"}, "method": {"name": "HSE06 supercell at one k-point, with the atoms held where r²SCAN left them after a search in PBEsol, and corrected for its size", "program": "VASP 6.6.1, with our DFT code for the band gap and the permittivities, and pydefect 0.10.1 for the correction", "known_error": "Hydrogen's levels were 0.09 eV from measured ones on average in eight semiconductors."}, "notes": ["Charges from +1 to −1 were calculated, in a supercell of 48 atoms whose images lie 9.5 Å apart. There, at one mean-value k-point, away from Γ, VASP relaxed eleven defect structures with PBEsol, and then, with r²SCAN, the best at each charge that the defect held. A relaxation stops, often at its first step in the second functional, once it is predicted to gain under 4 meV more in the first or 8 meV in the second, and that gain is counted. One that runs out of steps may have up to 50 meV left. The size correction (after Kumagai and Oba) uses a static permittivity of 17 to 21 by axis.", "Only its likeliest places were calculated, so a lower one may have been missed. Only the nearest neighbours are listed, so longer bonds may be left out.", "The remaining notes are on the crystal's structure and ground state.", "r²SCAN puts Cu's and Ag's filled d levels too high, so such a compound's gap is typically 0.6 to 1.1 eV too narrow, and can close.", "With spin–orbit coupling a gap in r²SCAN is usually too narrow, so it needn't be nearer the real one than the gap without."], "caution": "Some of these results are doubtful; see the notes after them.", "structure": {"origin_choice": 2, "cell": {"a": 4.236, "c": 9.983}, "sites": [["Ag", "2a", 0.75, 0.25, 0], ["La", "2c", 0.25, 0.25, 0.3838], ["O", "2b", 0.75, 0.25, 0.5], ["Te", "2c", 0.25, 0.25, 0.802]], "relaxed_in": "r²SCAN", "starting_structure": "a calculated one, made by putting other elements into a structure from the Materials Project or the Crystallography Open Database and relaxing it with the learned potential PET-OMat"}, "values": {"host_band_gap_eV": 2.4, "stable_charges": null, "transition_levels": [{"charges": "+1/-1", "above_valence_band_eV": null, "below_conduction_band_eV": null}]}, "ground_state": {"method": "r²SCAN", "program": "our DFT code", "energy_above_hull_meV_per_atom": 0, "magnetic_order": "none"}, "notes_on_the_results": {"notes": ["VASP then ran HSE06 on two of the defect's structures and on the perfect cell, with the atoms held. Those are the states that were stable in r²SCAN or might become so, and the hybrid hasn't tested any other charge. The valence-band top is the perfect cell's highest level, moved by r²SCAN's step from its k-point to the true top, and the gap of 2.4 eV is HSE06's by our DFT code. These values leave out spin–orbit coupling, which narrows the ground state's gap by 0.23 eV.", "As the Fermi level rises through the gap, the defect's charge seems to go from +1 to −1. (+1/−1) isn't settled: at a charge of 0, the search for a trapped hole found only one that has at most a quarter of its orbital on any one atom, and whose depth this method can't give. Whatever that state's energy, the charges +1 and −1 cross 1.12 eV above the valence-band top and 1.27 eV below the conduction-band bottom, so the acceptor level is at least that deep. The charge of +1 may not be stable at all, since the state at a charge of 0 may lie lower.", "Counting from the valence-band top, the study from r²SCAN's energies, in the same gap, has (+1/−1) unsettled at 1.04 eV.", "At a charge of +1, it has 1 O at 0.99 Å. At a charge of −1, it has 4 Ag at 2.20 to 2.47 Å and 1 La at 2.33 Å.", "Much of the conduction-band bottom lies on La, whose 4f levels r²SCAN misplaces, so the defect's levels are less sure than usual."]}, "run_times": {"this_property": ["Our DFT code, r²SCAN single point (8 atoms, 64 k-points): 4 s on 4 vCPUs (AMD EPYC).", "Our DFT code, HSE06 single point with band energies (8 atoms, 64 k-points, bands at 2 k-points): 66 s on 16 vCPUs (Intel Xeon).", "Our DFT code, r²SCAN single point with band energies (8 atoms, 147 k-points, bands at 4 k-points): 6 s on 4 vCPUs (AMD EPYC).", "Our DFT code, r²SCAN DFPT Γ-point phonons, permittivity and Born charges with their ground state (8 atoms, 100 k-points, further k-points of its own for the field's response): 32 s on 16 vCPUs (AMD EPYC).", "pydefect, finite-size charge corrections, 19 runs: 2 to 5 s each on 4 vCPUs, summing to 53 s.", "Its runs, timed or not, include those on the perfect crystal, and the semilocal search for the defect's structures."]}}